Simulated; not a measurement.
{"formula": "BaMg4Ag", "space_group": "Pmma", "property": "relaxed structure and formation energy", "method": {"name": "r²SCAN", "program": "dft", "known_error": "On alloys and other crystals with few anions or none in our tests, it missed measured formation enthalpies by 0.05 eV per atom and volumes by 1.5% on average. Its competing phases and elements may have used any of our builds. Put on one zero, their energies agreed within 0.13 meV per atom in nine of ten, but about one magnetic run in fifty ended in another state."}, "notes": ["A learned potential took the relaxation's first steps, and DFT finished it. No distortion of lower symmetry was looked for, except any that an order of spins or orbitals brings, so the crystal may be unstable against one.", "The hull is built from a list of measured and predicted phases of these elements, in the same method. Most of those were relaxed by a learned potential and then loosely by DFT, which in a few left the potential's cell as it was.", "In our tests the cohesive energies of 22 transition metals missed by 0.4 eV per atom on average, and a compound carries its elements' errors in proportion.", "The states at the Fermi level are averaged over about 0.1 eV.", "A label such as Mg1 counts that element's sites, in the structure's order.", "The formation energy is relative to bcc Ba, hcp Mg and fcc Ag.", "Our list of phases has no other structure of this formula, so none was compared."], "structure": {"cell": {"a": 8.926, "b": 4.539, "c": 8.227}, "sites": [["Ba", "2e", 0.25, 0, 0.4046], ["Mg", "2a", 0, 0, 0], ["Mg", "2f", 0.25, 0.5, 0.0457], ["Mg", "4j", 0.0649, 0.5, 0.7254], ["Ag", "2e", 0.25, 0, 0.8143]], "relaxed_in": "r²SCAN", "before_relaxation": {"source": "a calculated one from the Alexandria database", "space_group": "Pmma", "cell": {"a": 9.044, "b": 4.587, "c": 8.099}, "sites": [["Ba", "2e", 0.25, 0, 0.4016], ["Mg", "2a", 0, 0, 0], ["Mg", "2f", 0.25, 0.5, 0.0485], ["Mg", "4j", 0.0623, 0.5, 0.7238], ["Ag", "2e", 0.25, 0, 0.8144]]}}, "values": {"formation_energy_eV_per_atom": -0.123, "energy_above_hull_meV_per_atom": 26, "cohesive_energy_eV_per_atom": 2.08, "band_gap_eV": 0.0, "states_at_fermi_level_per_eV_per_atom": 0.66, "unenhanced_sommerfeld_coefficient_mJ_per_K2_per_mol_of_atoms": 1.55, "density_g_per_cm3": 3.41, "volume_Å3_per_atom": 27.78, "magnetic_order": "none", "dimensions_of_bonding": 3, "is_polar": false, "nearest_neighbours_Å": {"Mg–Ag": 2.7, "Ba–Ag": 3.37}, "neighbours": {"Ba": "1 Ag at 3.37 Å and 12 Mg at 3.72 to 4.01 Å", "Mg1": "2 Ag at 2.70 Å (180° apart), 8 Mg (4 at 3.21 and 4 at 3.25 Å) and 2 Ba at 4.01 Å", "Mg2": "2 Ag at 2.96 Å, 8 Mg (2 at 3.11, 4 at 3.21 and 2 at 3.38 Å) and 2 Ba at 3.72 Å [distorted cuboctahedron]", "Mg3": "2 Ag at 2.90 Å, 5 Mg at 3.11 to 3.38 Å and 4 Ba (2 at 3.77 and 2 at 3.85 Å)", "Ag": "8 Mg (2 at 2.70, 4 at 2.90 and 2 at 2.96 Å) and 1 Ba at 3.37 Å"}, "lowest_mixture_of_other_formulas": [{"formula": "BaMg9Ag2", "space_group": "I4_1/amd", "share_of_atoms": 0.571, "formation_energy_eV_per_atom": -0.14, "structure_is_from": "Alexandria"}, {"formula": "BaMg2Ag", "space_group": "Cmcm", "share_of_atoms": 0.286, "formation_energy_eV_per_atom": -0.19, "structure_is_from": "Alexandria"}, {"formula": "BaMg2", "space_group": "P6_3/mmc", "share_of_atoms": 0.143, "formation_energy_eV_per_atom": -0.097, "structure_is_from": "the Materials Project"}], "energy_above_that_mixture_meV_per_atom": 26}, "notes_on_the_results": {"notes": ["The relaxed crystal is itself among the listed phases, one from Alexandria.", "No moments survive from a start with parallel spins."]}, "run_times": {"relaxation_and_ground_state": ["The learned potential PET-MAD, first guess at the structure, which DFT may not use (12 atoms): 12 s on 4 vCPUs (AMD EPYC).", "r²SCAN single point, 3 runs (12 atoms): from 13 s (108 k-points, light settings) to 34 s (108 k-points, spin-polarised, light settings) on 4 vCPUs (AMD EPYC), summing to 70 s.", "r²SCAN single point (12 atoms, 270 k-points): 12 s on 16 vCPUs (AMD EPYC).", "r²SCAN relaxation, 2 runs (12 atoms, 7 steps): 15 s (108 k-points) and 26 s (270 k-points) on 16 vCPUs (AMD EPYC).", "r²SCAN single point with band energies (12 atoms, 144 k-points, bands at 145 k-points): 12 s on 16 vCPUs (AMD EPYC).", "Together these used 23 vCPU-minutes."]}}